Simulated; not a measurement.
{"formula": "WSe2", "space_group": "P6_3/mmc", "property": "a dopant's or impurity's charge states, levels and formation energy", "of": {"defect": "Bi on W's site"}, "series": ["Guests on W's site in WSe2 (P6_3/mmc)", "Bi on W's site in different crystals"], "results": {"r²SCAN+rVV10": {"method": {"name": "r²SCAN+rVV10 supercell at one k-point, searched from several starting structures in PBEsol, corrected for its size, and set against HSE06's band edges, with the energies of the states that are stable or nearly so from a larger supercell of 114 atoms at four k-points", "program": "VASP 6.6.1 for the supercells and the alignment of the band edges, and our DFT code for the host's permittivities, gap in HSE06 and competing phases, with our own scripts for the search, the relaxations and the size correction", "known_error": "As it's run here, 16 levels of single donors were 0.12 eV from measured ones on average, or 39% of their mean depth. It gave no value for 4 more, which may be the harder ones. The tests of the method as it's run here weren't blind: the calculation, and our rules for which values count, were refined after results on those cases had been seen, though nothing was fitted to them. With earlier builds and no larger supercell, a blind test missed our pass mark on 20 donors, whose depths were 0.15 eV from measured ones on average (75% of the mean depth). Formation energies were checked only for 8 interstitial 3d metals in Si, and were 0.43 eV (16%) from measured ones on average, and mostly too low.", "formation_energies": "They are VASP's, all raised by 0.03 eV, which is our DFT code's difference from it on single points at a charge of −1, each with its own elements. That is because VASP's PAW files here are lighter."}, "values": {"host_band_gap_in_HSE06_eV": 1.5, "stable_charges": [1, 0, -1, -2, -3], "transition_levels": [{"charges": "+1/0", "above_valence_band_eV": 0.1, "below_conduction_band_eV": 1.4}, {"charges": "0/-1", "above_valence_band_eV": 0.51, "below_conduction_band_eV": 0.99}, {"charges": "-1/-2", "above_valence_band_eV": 1.13, "below_conduction_band_eV": 0.38}, {"charges": "-2/-3", "above_valence_band_eV": 1.49, "below_conduction_band_eV": 0.02}], "formation_energy_with_fermi_level_at_valence_band_top_eV": {"+1": 4.14, "0": 4.25, "-1": 4.76, "-2": 5.88, "-3": 7.37}, "formation_energy_with_fermi_level_in_mid_gap_eV": 4.0, "growth_for_these_energies": {"favours_the_defect": "most", "chemical_potentials_from_elements_at_0_K_eV": {"Bi": -1.09, "W": -1.83}, "in_equilibrium_with": ["elemental Se", "solid Bi₂Se₃ from the Materials Project"]}, "unpaired_electrons": {"+1": null, "0": null, "-1": null, "-2": 1, "-3": 0}, "capture_of_a_carrier": {"check_of_the_relaxation_energy": {"method": "r²SCAN+rVV10 in VASP, on its own structures, corrected for each cell's size", "in_the_first_supercell_at_one_k_point_eV": 0.03, "in_114_atoms_with_four_k_points_eV": 0.05}, "charge_before": 0, "captures": "electron", "zero_phonon_line_eV": 0.99, "relaxation_energy_eV": 0.03, "mean_phonon_energy_meV": null, "huang_rhys_factor": null, "classical_barrier_to_nonradiative_capture_eV": null, "emission_peak_if_radiative_eV": 0.97, "emission_width_at_300_K_eV": 0.09}}, "bader_charges": {"method": "Bader's partition of r²SCAN+rVV10's density in our DFT code, on VASP's structures and spins, in units of e. They are usually much smaller than formal charges.", "by_the_cell's_charge": {"+1": {"guest": 1.12, "atom_that_it_replaces": 1.18, "nearest_neighbours": [{"element": "Se", "count": 6, "mean_charge": -0.55, "in_the_perfect_crystal": -0.59}]}, "0": {"guest": 1.06, "atom_that_it_replaces": 1.18, "nearest_neighbours": [{"element": "W", "count": 2, "mean_charge": 1.13, "in_the_perfect_crystal": 1.17}, {"element": "Se", "count": 6, "mean_charge": -0.58, "in_the_perfect_crystal": -0.59}]}, "−1": {"guest": 1.04, "atom_that_it_replaces": 1.18, "nearest_neighbours": [{"element": "W", "count": 2, "mean_charge": 1.12, "in_the_perfect_crystal": 1.17}, {"element": "Se", "count": 6, "mean_charge": -0.63, "in_the_perfect_crystal": -0.59}]}, "−2": {"guest": 1.05, "atom_that_it_replaces": 1.18, "nearest_neighbours": [{"element": "W", "count": 2, "mean_charge": 1.1, "in_the_perfect_crystal": 1.17}, {"element": "Se", "count": 6, "mean_charge": -0.68, "in_the_perfect_crystal": -0.59}]}, "−3": {"guest": 1.06, "atom_that_it_replaces": 1.18, "nearest_neighbours": [{"element": "W", "count": 2, "mean_charge": 1.1, "in_the_perfect_crystal": 1.17}, {"element": "Se", "count": 6, "mean_charge": -0.72, "in_the_perfect_crystal": -0.59}]}}}, "second_code": {"method": "Our DFT code repeated the stable states in r²SCAN+rVV10 as single points on VASP's structures and spins, with its own PAW files and its own energies of the elements. It then searched each for a lower electronic state, with the spin free and the atoms held. The structures, the band edges, any change in a larger supercell and any hydrogen-like estimate are taken from the first calculation, so those aren't checked.", "levels_above_valence_band": {"(+1/0)": {"VASP_eV": 0.1, "dft_eV": 0.11, "difference_as_percent_of_the_gap": 0.3}, "(0/−1)": {"VASP_eV": 0.51, "dft_eV": 0.52, "difference_as_percent_of_the_gap": 0.4}, "(−1/−2)": {"VASP_eV": 1.13, "dft_eV": 1.13, "difference_as_percent_of_the_gap": 0.1}, "(−2/−3)": {"VASP_eV": 1.49, "dft_eV": 1.5, "difference_as_percent_of_the_gap": 0.8}}, "formation_energy_from_the_elements_in_mid_gap": {"VASP_eV": 4.71, "dft_eV": 4.75, "difference_as_percent": 0.7}, "search_by_charge": {"+1": "It found no state more than 0.05 eV lower.", "0": "It found no state more than 0.05 eV lower.", "−1": "It found no state more than 0.05 eV lower.", "−2": "It found no state more than 0.05 eV lower.", "−3": "It found no state more than 0.05 eV lower."}}, "g0w0": {"method": "Our DFT code ran G₀W₀ from r²SCAN, without spin–orbit coupling, on the host's own cell, with a k-mesh of 5×5×2, and on the defect's closed shells, with the supercell's 54 sites and one k-point. A closed shell's quasiparticle gives the level with the atoms held, and our own code corrects that for the cell's size, taking its charge as a point. It also adds the change that treating the layers as dielectric slabs makes to r²SCAN+rVV10's level in that cell. VASP's energy of the relaxation that follows is added where an electron leaves, and subtracted where one arrives. A level that takes several electrons at once is the mean of its steps. These levels weren't converged in the cell's size or checked against measurements, and a d or f level can depend strongly on the functional from which G₀W₀ starts.", "host's_gap_eV": 1.48, "levels": {"(0/−1)": {"r²SCAN+rVV10's_level_as_percent_of_HSE06's_gap": 34, "G₀W₀'s_level_above_its_valence_band_eV": 0.52, "as_percent_of_its_gap": 35, "steps": [{"from_charge": -1, "to_charge": 0, "G₀W₀'s_level_with_the_atoms_held_eV": 0.58, "r²SCAN+rVV10's_relaxation_energy_eV": 0.03, "change_in_a_larger_supercell_eV": -0.08}]}, "(−1/−2)": {"r²SCAN+rVV10's_level_as_percent_of_HSE06's_gap": 75, "G₀W₀'s_level_above_its_valence_band_eV": 1.14, "as_percent_of_its_gap": 77, "steps": [{"from_charge": -1, "to_charge": -2, "G₀W₀'s_level_with_the_atoms_held_eV": 1.17, "r²SCAN+rVV10's_relaxation_energy_eV": 0.07, "change_in_a_larger_supercell_eV": 0.04}]}, "(−2/−3)": {"r²SCAN+rVV10's_level_as_percent_of_HSE06's_gap": 99, "doubt": "Our DFT code warned of this quasiparticle, or it mixes several of r²SCAN's orbitals.", "G₀W₀'s_level_above_its_valence_band_eV": 1.65, "as_percent_of_its_gap": 111, "steps": [{"from_charge": -3, "to_charge": -2, "G₀W₀'s_level_with_the_atoms_held_eV": 1.58, "r²SCAN+rVV10's_relaxation_energy_eV": 0.05, "change_in_a_larger_supercell_eV": 0.01}]}}}}, "HSE06": {"method": {"name": "HSE06 supercell at one k-point, with the atoms relaxed from where r²SCAN+rVV10 left them after a search in PBEsol, and corrected for its size, with r²SCAN+rVV10's changes of energy in a larger supercell of 114 atoms at four k-points", "program": "Our DFT code, after the semilocal runs in VASP 6.6.1, with our own scripts for the search, the relaxations and the size correction", "known_error": "As it's run here, 19 levels of single donors were 0.10 eV from measured ones on average, or 32% of their mean depth. It gave no value for 1 more, which may be the harder ones. The tests of the method as it's run here weren't blind: the calculation, and our rules for which values count, were refined after results on those cases had been seen, though nothing was fitted to them. With an earlier build of VASP, no larger supercell and the atoms held, a blind test missed our pass mark on 20 donors, whose depths were 0.13 eV from measured ones on average (59% of the mean depth)."}, "values": {"host_band_gap_eV": 1.51, "stable_charges": [1, 0, -1, -2, -3], "transition_levels": [{"charges": "+1/0", "above_valence_band_eV": 0.05, "below_conduction_band_eV": 1.46}, {"charges": "0/-1", "above_valence_band_eV": 0.47, "below_conduction_band_eV": 1.04}, {"charges": "-1/-2", "above_valence_band_eV": 1.08, "below_conduction_band_eV": 0.44}, {"charges": "-2/-3", "above_valence_band_eV": 1.45, "below_conduction_band_eV": 0.06}], "capture_of_a_carrier": {"check_of_the_relaxation_energy": {"method": "r²SCAN+rVV10 in VASP, on its own structures, corrected for each cell's size", "in_the_first_supercell_at_one_k_point_eV": 0.03, "in_114_atoms_with_four_k_points_eV": 0.05}, "charge_before": 0, "captures": "electron", "zero_phonon_line_eV": 1.04, "relaxation_energy_eV": 0.03, "mean_phonon_energy_meV": null, "huang_rhys_factor": null, "classical_barrier_to_nonradiative_capture_eV": null, "emission_peak_if_radiative_eV": 1.01, "emission_width_at_300_K_eV": 0.09}}}, "DD-RSH-CAM": {"method": {"name": "DD-RSH-CAM supercell at one k-point, with the atoms relaxed from where r²SCAN+rVV10 left them after a search in PBEsol, and corrected for its size, with r²SCAN+rVV10's changes of energy in a larger supercell of 114 atoms at four k-points", "program": "Our DFT code, after the semilocal runs in VASP 6.6.1, with our own scripts for the search, the relaxations and the size correction", "known_error": "As it's run here, 20 levels of single donors were 0.15 eV from measured ones on average, or 50% of their mean depth, and mostly too deep. The tests of the method as it's run here weren't blind: the calculation, and our rules for which values count, were refined after results on those cases had been seen, though nothing was fitted to them. With an earlier build of VASP, no larger supercell and the atoms held, a blind test missed our pass mark on 17 donors, whose depths were 0.19 eV from measured ones on average (79% of the mean depth)."}, "values": {"host_band_gap_eV": 1.51, "stable_charges": [1, 0, -1, -2, -3], "transition_levels": [{"charges": "+1/0", "above_valence_band_eV": 0.1, "below_conduction_band_eV": 1.41}, {"charges": "0/-1", "above_valence_band_eV": 0.51, "below_conduction_band_eV": 1.0}, {"charges": "-1/-2", "above_valence_band_eV": 1.1, "below_conduction_band_eV": 0.4}, {"charges": "-2/-3", "above_valence_band_eV": 1.47, "below_conduction_band_eV": 0.04}], "capture_of_a_carrier": {"check_of_the_relaxation_energy": {"method": "r²SCAN+rVV10 in VASP, on its own structures, corrected for each cell's size", "in_the_first_supercell_at_one_k_point_eV": 0.03, "in_114_atoms_with_four_k_points_eV": 0.05}, "charge_before": 0, "captures": "electron", "zero_phonon_line_eV": 1.0, "relaxation_energy_eV": 0.03, "mean_phonon_energy_meV": null, "huang_rhys_factor": null, "classical_barrier_to_nonradiative_capture_eV": null, "emission_peak_if_radiative_eV": 0.98, "emission_width_at_300_K_eV": 0.08}}}}, "agreement": "The functionals r²SCAN+rVV10, HSE06 and DD-RSH-CAM agree that this defect can turn positive (a donor level) or negative (an acceptor level), and that it is stable at a charge of +1, 0, −1, −2 and −3. A level counts here however deep it is, and needn't dope the crystal. Of the levels that can be compared, (+1/0) differs most: r²SCAN+rVV10, HSE06 and DD-RSH-CAM put it 7%, 3% and 7% of the way up their gaps, and differ by 4% of the gap. These results aren't independent: the hybrids start from r²SCAN+rVV10's structures and spins, or from each other's, and try no other charge, and r²SCAN+rVV10 takes HSE06's band edges.", "formation_energy_from_the_elements_in_mid_gap": {"about": "The guest comes from its element at 0 K, and any atom that it replaces returns to its own, so no compound limits their chemical potentials. The Fermi level is in the middle of HSE06's gap, and each method has its own lowest charge there. The elements have r²SCAN's structures and magnetic orders in each method, but for weak moments and moves worth under 0.05 eV, and any change that r²SCAN found in a larger supercell is added in each. Unless it's noted otherwise, the r²SCAN and rev-vdW-DF2 values are VASP's, shifted by our DFT code's difference from it on single points in r²SCAN. The HSE06 value comes from the same code and supercells as its levels, with no dispersion forces. The rev-vdW-DF2 value comes from single points in VASP on r²SCAN's structures and spins, at each charge within 0.5 eV of the lowest in r²SCAN. HSE06's and rev-vdW-DF2's formation energies haven't been checked against measurements. HSE06's value rests on elemental W, and a hybrid is poorly suited to a metal with partly filled d bands.", "r²SCAN+rVV10": {"program": "VASP, shifted towards our DFT code", "charge": -1, "energy_eV": 4.75}, "HSE06": {"program": "our DFT code", "charge": -1, "energy_eV": 5.0, "by_charge_with_fermi_level_at_valence_band_top_eV": {"+1": 5.23, "0": 5.28, "−1": 5.75, "−2": 6.83, "−3": 8.28}}, "rev-vdW-DF2": {"program": "VASP, shifted towards our DFT code", "charge": -1, "energy_eV": 4.48}, "agreement": {"on_the_sign": "they agree", "spread_eV": 0.52, "spread_as_percent_of_the_mean_size": 11}}, "explaining_quantities": {"about": "These are for the first supercell, and the charges that came out stable, except those whose energy is only an estimate. Each functional relaxes from the last one's structure, and stops once it's predicted to gain under 8 meV more (16 in r²SCAN, after its first step), so distances may be a few hundredths of an Å off its own minimum, or still the last one's. One k-point can split bonds that should be equal, by as much as 6% for a soft centre in a narrow gap, and so a splitting of that size doesn't show a real distortion. A guest's move off its site may be false too. Orbitals are Kohn–Sham ones at the supercell's one k-point, which misses the band edges, and count from that functional's own valence-band top with no correction for the cell's charge, so they aren't transition levels. The nearest atoms needn't all be bonded.", "host_band_edges_on_r²SCAN+rVV10's_structure_with_the_mean_potentials_aligned": {"r²SCAN+rVV10": {"valence_band_top_eV": 0.0, "conduction_band_bottom_eV": 1.12}, "HSE06": {"valence_band_top_eV": -0.2, "conduction_band_bottom_eV": 1.3}}, "host_static_permittivity_in_r²SCAN_principal_values": [6.3, 14.6, 14.6], "r²SCAN+rVV10": {"moments_and_shares": "within VASP's atomic spheres", "nearest_atoms_of_the_replaced_atom_Å": {"Se": [2.52, 2.52, 2.53, 2.53, 2.53, 2.53]}, "by_charge": {"+1": {"is_settled": false, "nearest_atoms_Å": {"Se": [2.72, 2.72, 2.72, 2.72, 2.75, 2.75], "W": [3.34, 3.35]}, "guest_off_its_site_Å": 0.09, "largest_move_of_a_host_atom_Å": 0.25, "the_cell's_moment_μB": 2, "moment_on_the_guest_μB": 0.02, "highest_filled_orbital": {"eV": -0.25, "percent_on_the_guest": 2}, "lowest_empty_orbital": {"eV": 0.06, "percent_on_the_guest": 5}}, "0": {"is_settled": false, "nearest_atoms_Å": {"Se": [2.7, 2.71, 2.71, 2.71, 2.82, 2.82], "W": [3.18, 3.19]}, "guest_off_its_site_Å": 0.24, "largest_move_of_a_host_atom_Å": 0.28, "the_cell's_moment_μB": 1, "moment_on_the_guest_μB": 0.01, "highest_filled_orbital": {"eV": 0.04, "percent_on_the_guest": 4}, "lowest_empty_orbital": {"eV": 0.3, "percent_on_the_guest": 4}}, "-1": {"is_settled": false, "nearest_atoms_Å": {"Se": [2.72, 2.72, 2.72, 2.72, 2.83, 2.83], "W": [3.16, 3.16]}, "guest_off_its_site_Å": 0.25, "largest_move_of_a_host_atom_Å": 0.29, "the_cell's_moment_μB": 0, "highest_filled_orbital": {"eV": 0.44, "percent_on_the_guest": 4}, "lowest_empty_orbital": {"eV": 0.75, "percent_on_the_guest": 4}}, "-2": {"nearest_atoms_Å": {"Se": [2.74, 2.75, 2.75, 2.75, 2.82, 2.82], "W": [3.24, 3.25, 3.38, 3.39]}, "guest_off_its_site_Å": 0.16, "largest_move_of_a_host_atom_Å": 0.28, "the_cell's_moment_μB": 1, "moment_on_the_guest_μB": 0.01, "highest_filled_orbital": {"eV": 0.77, "percent_on_the_guest": 4}, "lowest_empty_orbital": {"eV": 1.04, "percent_on_the_guest": 2}}, "-3": {"nearest_atoms_Å": {"Se": [2.77, 2.77, 2.78, 2.78, 2.78, 2.78], "W": [3.36, 3.37, 3.38, 3.38, 3.4, 3.41]}, "guest_off_its_site_Å": 0.01, "largest_move_of_a_host_atom_Å": 0.27, "the_cell's_moment_μB": 0, "highest_filled_orbital": {"eV": 0.98, "percent_on_the_guest": 2}, "lowest_empty_orbital": {"eV": 1.48, "percent_on_the_guest": 0}}}}, "HSE06": {"moments_and_shares": "Hirshfeld's and Voronoi's, in our DFT code", "nearest_atoms_of_the_replaced_atom_Å": {"Se": [2.52, 2.52, 2.52, 2.52, 2.52, 2.52]}, "by_charge": {"+1": {"nearest_atoms_Å": {"Se": [2.71, 2.71, 2.71, 2.71, 2.74, 2.74], "W": [3.36, 3.36]}, "guest_off_its_site_Å": 0.08, "largest_move_of_a_host_atom_Å": 0.25, "the_cell's_moment_μB": 2, "moment_on_the_guest_μB": 0.08, "highest_filled_orbital": {"eV": -0.34, "percent_on_the_guest": 2}, "lowest_empty_orbital": {"eV": 0.33, "percent_on_the_guest": 6}}, "0": {"nearest_atoms_Å": {"Se": [2.7, 2.7, 2.7, 2.7, 2.82, 2.82], "W": [3.17, 3.18]}, "guest_off_its_site_Å": 0.24, "largest_move_of_a_host_atom_Å": 0.28, "the_cell's_moment_μB": 1, "moment_on_the_guest_μB": 0.03, "highest_filled_orbital": {"eV": -0.03, "percent_on_the_guest": 4}, "lowest_empty_orbital": {"eV": 0.64, "percent_on_the_guest": 5}}, "-1": {"nearest_atoms_Å": {"Se": [2.71, 2.71, 2.71, 2.72, 2.82, 2.82], "W": [3.16, 3.16]}, "guest_off_its_site_Å": 0.25, "largest_move_of_a_host_atom_Å": 0.3, "the_cell's_moment_μB": 0, "highest_filled_orbital": {"eV": 0.44, "percent_on_the_guest": 5}, "lowest_empty_orbital": {"eV": 1.11, "percent_on_the_guest": 4}}, "-2": {"nearest_atoms_Å": {"Se": [2.74, 2.74, 2.75, 2.75, 2.82, 2.82], "W": [3.23, 3.24, 3.39, 3.4]}, "guest_off_its_site_Å": 0.16, "largest_move_of_a_host_atom_Å": 0.29, "the_cell's_moment_μB": 1, "moment_on_the_guest_μB": 0.04, "highest_filled_orbital": {"eV": 0.82, "percent_on_the_guest": 4}, "lowest_empty_orbital": {"eV": 1.46, "percent_on_the_guest": 3}}, "-3": {"nearest_atoms_Å": {"Se": [2.77, 2.77, 2.77, 2.77, 2.78, 2.78], "W": [3.36, 3.37, 3.38, 3.39, 3.39, 3.4]}, "guest_off_its_site_Å": 0.01, "largest_move_of_a_host_atom_Å": 0.27, "the_cell's_moment_μB": 0, "highest_filled_orbital": {"eV": 1.09, "percent_on_the_guest": 4}, "lowest_empty_orbital": {"eV": 1.87, "percent_on_the_guest": 0}}}}, "DD-RSH-CAM": {"moments_and_shares": "Hirshfeld's and Voronoi's, in our DFT code", "nearest_atoms_of_the_replaced_atom_Å": {"Se": [2.52, 2.52, 2.52, 2.52, 2.52, 2.52]}, "by_charge": {"+1": {"nearest_atoms_Å": {"Se": [2.71, 2.71, 2.72, 2.72, 2.75, 2.75], "W": [3.36, 3.36]}, "guest_off_its_site_Å": 0.08, "largest_move_of_a_host_atom_Å": 0.25, "the_cell's_moment_μB": 2, "moment_on_the_guest_μB": 0.08, "highest_filled_orbital": {"eV": -0.3, "percent_on_the_guest": 3}, "lowest_empty_orbital": {"eV": 0.41, "percent_on_the_guest": 6}}, "0": {"nearest_atoms_Å": {"Se": [2.7, 2.7, 2.71, 2.71, 2.82, 2.82], "W": [3.18, 3.19]}, "guest_off_its_site_Å": 0.24, "largest_move_of_a_host_atom_Å": 0.29, "the_cell's_moment_μB": 1, "moment_on_the_guest_μB": 0.03, "highest_filled_orbital": {"eV": 0.01, "percent_on_the_guest": 4}, "lowest_empty_orbital": {"eV": 0.69, "percent_on_the_guest": 5}}, "-1": {"nearest_atoms_Å": {"Se": [2.72, 2.72, 2.72, 2.72, 2.82, 2.82], "W": [3.16, 3.16]}, "guest_off_its_site_Å": 0.25, "largest_move_of_a_host_atom_Å": 0.3, "the_cell's_moment_μB": 0, "highest_filled_orbital": {"eV": 0.46, "percent_on_the_guest": 5}, "lowest_empty_orbital": {"eV": 1.14, "percent_on_the_guest": 4}}, "-2": {"nearest_atoms_Å": {"Se": [2.75, 2.75, 2.75, 2.75, 2.82, 2.82], "W": [3.24, 3.25, 3.39, 3.4]}, "guest_off_its_site_Å": 0.16, "largest_move_of_a_host_atom_Å": 0.29, "the_cell's_moment_μB": 1, "moment_on_the_guest_μB": 0.04, "highest_filled_orbital": {"eV": 0.8, "percent_on_the_guest": 5}, "lowest_empty_orbital": {"eV": 1.45, "percent_on_the_guest": 4}}, "-3": {"nearest_atoms_Å": {"Se": [2.77, 2.78, 2.78, 2.78, 2.78, 2.78], "W": [3.36, 3.37, 3.38, 3.39, 3.39, 3.41]}, "guest_off_its_site_Å": 0.01, "largest_move_of_a_host_atom_Å": 0.28, "the_cell's_moment_μB": 0, "highest_filled_orbital": {"eV": 1.04, "percent_on_the_guest": 3}, "lowest_empty_orbital": {"eV": 1.89, "percent_on_the_guest": 0}}}}}, "structure": {"host": {"relaxed_in": "r²SCAN+rVV10", "relaxed_by": "our DFT code", "cell": {"a": 3.3, "c": 13.151}, "sites": [["W", "2c", "1/3", "2/3", 0.25], ["Se", "4f", "1/3", "2/3", 0.6234]], "starting_structure": "a measured one from the Crystallography Open Database"}, "defect_in_r²SCAN+rVV10": {"supercell_vectors_Å": [[9.9, 0.0, 0.0], [4.95, 8.574, 0.0], [0.0, 0.0, 13.151]], "the_16_nearest_atoms_from_the_guest_by_charge_Å": {"+1, not settled": [["Se", -0.1, 2.1, 1.72], ["Se", -0.1, 2.1, -1.73], ["Se", 1.76, -1.14, -1.72], ["Se", 1.76, -1.14, 1.73], ["Se", -1.87, -1.09, 1.69], ["Se", -1.88, -1.09, -1.69], ["W", 1.58, 2.94, 0.0], ["W", 3.34, -0.11, 0.0], ["W", -1.75, 2.94, 0.0], ["W", 1.67, -3.0, 0.0], ["W", -3.49, -0.09, 0.0], ["W", -1.81, -2.99, 0.0], ["Se", 3.2, 1.84, 1.64], ["Se", 3.2, 1.84, -1.64], ["Se", -3.36, 1.86, 1.64], ["Se", -3.36, 1.86, -1.64]], "0, not settled": [["Se", -0.24, 2.04, 1.76], ["Se", -0.24, 2.04, -1.75], ["Se", 1.65, -1.23, -1.76], ["Se", 1.65, -1.23, 1.76], ["Se", -1.98, -1.14, 1.66], ["Se", -1.98, -1.14, -1.66], ["W", 3.18, -0.13, 0.0], ["W", 1.48, 2.83, 0.0], ["W", 1.56, -3.04, 0.0], ["W", -1.86, 2.87, 0.0], ["W", -3.62, -0.16, 0.0], ["W", -1.95, -3.05, 0.0], ["Se", 3.09, 1.79, 1.66], ["Se", 3.09, 1.79, -1.66], ["Se", -0.19, -3.91, 1.63], ["Se", -0.2, -3.91, -1.63]], "-1, not settled": [["Se", 1.64, -1.25, 1.78], ["Se", -0.26, 2.04, 1.77], ["Se", 1.63, -1.25, -1.78], ["Se", -0.26, 2.05, -1.77], ["Se", -1.99, -1.15, 1.65], ["Se", -1.99, -1.15, -1.65], ["W", 1.43, 2.82, 0.0], ["W", 3.16, -0.16, 0.0], ["W", -1.88, 2.86, 0.0], ["W", 1.53, -3.06, 0.0], ["W", -1.94, -3.04, 0.0], ["W", -3.62, -0.17, 0.0], ["Se", 3.06, 1.77, 1.65], ["Se", 3.05, 1.77, -1.65], ["Se", -3.51, 1.78, 1.63], ["Se", -3.51, 1.78, -1.63]], "-2": [["Se", -0.15, 2.07, 1.79], ["Se", -0.15, 2.08, -1.79], ["Se", 1.72, -1.18, -1.79], ["Se", 1.72, -1.18, 1.79], ["Se", -1.94, -1.12, 1.72], ["Se", -1.94, -1.12, -1.72], ["W", 1.52, 2.87, 0.0], ["W", 3.25, -0.12, 0.0], ["W", -1.79, 2.88, 0.0], ["W", 1.59, -2.99, 0.0], ["W", -1.85, -3.0, 0.0], ["W", -3.53, -0.11, 0.0], ["Se", 3.14, 1.81, 1.65], ["Se", 3.14, 1.81, -1.65], ["Se", -3.42, 1.83, 1.64], ["Se", -3.42, 1.83, -1.64]], "-3": [["Se", 0.01, 2.13, 1.78], ["Se", 1.85, -1.06, -1.78], ["Se", 0.01, 2.13, -1.78], ["Se", 1.85, -1.06, 1.78], ["Se", -1.83, -1.06, -1.8], ["Se", -1.83, -1.06, 1.81], ["W", -1.63, 2.93, 0.0], ["W", 1.72, -2.89, 0.0], ["W", -1.7, -2.92, 0.0], ["W", -3.38, -0.02, 0.0], ["W", 1.66, 2.96, 0.0], ["W", 3.41, -0.05, 0.0], ["Se", -3.28, 1.91, 1.64], ["Se", 3.29, 1.89, 1.64], ["Se", 3.29, 1.89, -1.64], ["Se", -3.28, 1.91, -1.64]]}}}, "notes": {"on all the methods": ["Charges from +1 to −3 were calculated, in a supercell of 54 atoms whose images lie 9.9 Å apart. There, at one mean-value k-point, away from Γ, VASP relaxed 51 defect structures with PBEsol, and then, with r²SCAN+rVV10, the best at each charge that the defect held. A relaxation stops, often at its first step in the second functional, once it is predicted to gain under 4 meV more in the first or 8 meV in the second (16 after its first step), and that gain is counted. One that runs out of steps may have up to 50 meV left. The size correction (after Kumagai and Oba) uses a static permittivity of 6.4 to 14.6 by axis. That correction takes the crystal as uniform, and served for the search's comparisons of sites, structures and spins in PBEsol and r²SCAN+rVV10, and for relaxation energies. For the formation energies and levels it was then replaced, in each functional and supercell, by a like correction for a Gaussian charge in a stack of dielectric slabs, one for each layer, with 0.7 Å of vacuum between them and the same overall permittivities. That includes a dipole across the nearest gap between layers, whose size was matched to the far atoms' potentials. None of the tests against measurements used the slabs. Of the structures in PBEsol, 28 began from random distortions, at charges of +1, 0, −1, −2 and −3. Where PBEsol left other forms near the best there, the lowest few were relaxed in r²SCAN+rVV10 too. That stage found no clearly lower state that is counted.", "Only the nearest neighbours are listed, so longer bonds may be left out.", "Every value leaves out spin–orbit coupling, which in r²SCAN+rVV10 narrows the host's gap by 0.08 eV (7%).", "The host was relaxed with its symmetry kept. On a coarser k-mesh that both codes took, VASP's gap with the supercell's PAW files differs from our DFT code's in HSE06 by +0.019 eV (+1.3%), and in DD-RSH-CAM by +0.040 eV (+2.7%).", "DD-RSH-CAM's share of exact exchange comes from the electronic permittivity in r²SCAN, and wasn't made self-consistent. Fitted to the screening in the random-phase approximation on r²SCAN's bands, its inverse range is 1.36 Å⁻¹.", "The search can still miss a lower structure. In 91 settled defects of a random sample, twelve further random starting structures at each charge that they held lowered the least energy at some Fermi level by over 0.1 eV in 11, in r²SCAN's first supercell. The median of those falls was 0.4 eV (17% of the gap), and the largest 1.9 eV. Counting unstable charges too, 27 of 424 states fell by over 0.1 eV. This record's values include no such further random structures.", "To scale any error here, 0.1 eV is 6.7% of this crystal's gap in HSE06. The tests and other runs of ours that the methods' notes cite mostly used earlier builds of the programs."], "on r²SCAN+rVV10": ["Aligned by the mean electrostatic potential, HSE06's valence-band top lies 0.20 eV below r²SCAN+rVV10's, and its conduction-band bottom 0.18 eV above r²SCAN+rVV10's, whose gap is 1.12 eV with the supercell's settings. Unless it is said below, a deep level stays put while those edges move, so its depth changes by that edge's shift.", "With r²SCAN+rVV10, VASP also relaxed the states that are stable or nearly so in a larger supercell, of 114 atoms whose images lie 14.4 Å apart, and corrected them likewise. That changed their energies by −0.30 eV at +1, −0.39 eV at 0, −0.47 eV at −1, −0.43 eV at −2 and −0.41 eV at −3. In that cell they and the perfect crystal were last relaxed with four k-points in place of one, which by itself changed their energies by up to 0.05 eV. The results include those changes, while the structures and the relaxation that follows a capture are the first cell's. Any other charge takes the change of the nearest one that was repeated. Counting from the valence-band top, the first cell alone gave (+1/0) at 0.18 eV; (0/−1) at 0.59 eV; (−1/−2) at 1.08 eV; (−2/−3) at 1.47 eV. A still larger cell might move the formation energy by up to as much again, either way.", "At a charge of +1, with two unpaired electrons and 71% of the atoms' spin on five W, it has 6 Se at 2.72 to 2.75 Å, where W had 6 Se at 2.53 Å. At a charge of 0, with one unpaired electron and 79% of the atoms' spin on four W, it has 6 Se at 2.70 to 2.82 Å and 2 W at 3.19 Å, where W had 6 Se at 2.53 Å and 2 W at 3.30 Å. At a charge of −1, it has 6 Se at 2.72 to 2.83 Å and 2 W at 3.16 Å, where W had 6 Se at 2.53 Å and 2 W at 3.30 Å, and lies 0.3 Å off the site. At a charge of −2, with one unpaired electron and 55% of the atoms' spin on two W, it has 6 Se at 2.74 to 2.82 Å and 2 W at 3.25 Å, where W had 6 Se at 2.53 Å and 2 W at 3.30 Å. At a charge of −3, it has 6 Se at 2.78 Å and 2 W at 3.36 Å, where W had 6 Se at 2.53 Å and 2 W at 3.30 Å.", "At a charge of 0 the defect can capture an electron from the conduction-band bottom, which frees 0.99 eV. The atoms then move, by 1.0 amu^½ Å in mass-weighted distance, and give 0.03 eV to phonons, so the emission peaks at 0.97 eV. They relax too little within the cell for the phonons' energy to be told from noise, but by a classical estimate the band is 0.09 eV wide at half its height at 300 K. As it came, that energy is 23 meV, for a Huang–Rhys factor of 1.2, which is only for information. The two states' parabolas cross 8.7 eV up, which is the classical barrier to capture without light. Any error in HSE06's gap passes into these energies. With so little relaxation the barrier can't be told from noise either. In our tests of an earlier version of this method in GaN, emission peaks were 0.15 to 0.9 eV too low, or 4 to 26% of its gap.", "Each layer's mean position in its plane was held, since in a supercell one defect can make whole layers slide, as it couldn't in a large crystal. The spin isn't settled, since in the first supercell, with no unpaired electrons the charge of +1 lies only about 0.03 eV higher than with two; and with three unpaired electrons the charge of 0 lies only about 0.07 eV higher than with one; and with two unpaired electrons the charge of −1 lies only about 0.05 eV higher than with none. Spin–orbit coupling is left out, and could move a level in the 6p shell of Bi by half an eV or more, though hardly one in its 6s shell. That near the conduction-band bottom, and at so high a charge, (−2/−3) may not lie in the gap at all, given the error of the correction for the cell's size. No sure result came of the search for a distortion that traps a hole at a charge of −1, so a lower state at a charge of 0 may have been missed.", "The level (+1/0) lies inside r²SCAN's own valence band, and would leave the gap if it moved with that edge to HSE06's. The level (−2/−3) lies inside r²SCAN's own conduction band, and would leave the gap if it moved with that edge to HSE06's. The level (+1/0) lies so near the valence-band top that the charge +1 may not be stable.", "The chemical potentials rest on energies at 0 K in r²SCAN+rVV10, by our DFT code, of the elements, the host and any competing phases, each relaxed within its symmetry and searched for lower magnetic states in small cells. Those phases were picked from lists of known and predicted crystals by earlier calculations and learned potentials' estimates, so one may have been missed. Unmeasured cells that seem to be only the host with a little of the guest weren't counted."], "on HSE06": ["Our DFT code then relaxed the perfect cell and eight of the defect's structures in HSE06, on the same lattice but without dispersion forces. The perfect cell's atoms moved by up to 0.01 Å, which gained 0.03 eV, and the defect's structures were given the same moves beforehand. The valence-band top and the gap of 1.51 eV are HSE06's by our DFT code for the crystal's own cell, whose atoms were relaxed likewise, but on a k-mesh and with its symmetry kept. That widened the gap by 0.01 eV.", "At each structure's end our DFT code searched for a lower electronic state, with the net spin free. The atoms were held in that search, so it can miss a state that is lower only once they have moved. For the states that count it found none more than 0.03 eV lower.", "With r²SCAN+rVV10, VASP also relaxed the states that are stable or nearly so in a larger supercell, of 114 atoms whose images lie 14.4 Å apart, and corrected them likewise. That changed their energies by −0.30 eV at +1, −0.39 eV at 0, −0.47 eV at −1, −0.43 eV at −2 and −0.41 eV at −3. In that cell they and the perfect crystal were last relaxed with four k-points in place of one, which by itself changed their energies by up to 0.05 eV. HSE06 wasn't run in that cell, and its energies at those charges are given the same changes. Any other charge takes the change of the nearest one that was repeated.", "As the Fermi level rises through the gap, the defect's charge goes from +1 to 0, then −1, then −2, then −3. (+1/0) lies 0.05 eV above the valence-band top and 1.46 eV below the conduction-band bottom. (0/−1) lies 0.47 eV above the valence-band top and 1.04 eV below the conduction-band bottom. (−1/−2) lies 1.08 eV above the valence-band top and 0.44 eV below the conduction-band bottom. (−2/−3) lies 1.45 eV above the valence-band top and 0.06 eV below the conduction-band bottom.", "Counting from the valence-band top, the study from r²SCAN+rVV10's energies, in HSE06's gap of 1.50 eV on r²SCAN's structure, has (+1/0) at 0.10 eV; (0/−1) at 0.51 eV; (−1/−2) at 1.13 eV; (−2/−3) at 1.49 eV.", "At a charge of +1, with two unpaired electrons and 61% of the atoms' spin on five W, it has 6 Se at 2.71 to 2.74 Å, where W had 6 Se at 2.52 Å. At a charge of 0, with one unpaired electron and 75% of the atoms' spin on four W, it has 6 Se at 2.70 to 2.82 Å and 2 W at 3.18 Å, where W had 6 Se at 2.52 Å and 2 W at 3.30 Å. At a charge of −1, it has 6 Se at 2.71 to 2.82 Å and 2 W at 3.16 Å, where W had 6 Se at 2.52 Å and 2 W at 3.30 Å, and lies 0.3 Å off the site. At a charge of −2, with one unpaired electron and 49% of the atoms' spin on two W, it has 6 Se at 2.74 to 2.82 Å and 2 W at 3.24 Å, where W had 6 Se at 2.52 Å and 2 W at 3.30 Å. At a charge of −3, it has 6 Se at 2.77 Å and 3 W at 3.36 to 3.38 Å, where W had 6 Se at 2.52 Å and 3 W at 3.30 Å.", "The defect's own relaxation in HSE06 gained 0.01 eV at +1, 0.01 eV at 0, 0.01 eV at −1, 0.01 eV at −2 and 0.01 eV at −3.", "At a charge of 0 the defect can capture an electron from the conduction-band bottom, which frees 1.04 eV. The atoms then move, by 0.9 amu^½ Å in mass-weighted distance, and give 0.03 eV to phonons, so the emission peaks at 1.01 eV. They relax too little within the cell for the phonons' energy to be told from noise, but by a classical estimate the band is 0.09 eV wide at half its height at 300 K. As it came, that energy is 24 meV, for a Huang–Rhys factor of 1.1, which is only for information. The two states' parabolas cross 9.4 eV up, which is the classical barrier to capture without light. Any error in HSE06's gap passes into these energies. With so little relaxation the barrier can't be told from noise either. This hybrid's light, as it's calculated here, wasn't checked against measurement.", "Each layer's mean position in its plane was held, since in a supercell one defect can make whole layers slide, as it couldn't in a large crystal. Spin–orbit coupling is left out, and could move a level in the 6p shell of Bi by half an eV or more, though hardly one in its 6s shell. That near the conduction-band bottom, and at so high a charge, (−2/−3) may not lie in the gap at all, given the error of the correction for the cell's size. No sure result came of the search for a distortion that traps a hole at a charge of −1, so a lower state at a charge of 0 may have been missed.", "The level (+1/0) lies so near the valence-band top that the charge +1 may not be stable."], "on DD-RSH-CAM": ["Our DFT code then relaxed the perfect cell and eight of the defect's structures in DD-RSH-CAM, on the same lattice but without dispersion forces. The perfect cell's atoms moved by up to 0.01 Å, which gained 0.02 eV, and the defect's structures were given the same moves beforehand. The valence-band top and the gap of 1.51 eV are DD-RSH-CAM's by our DFT code for the crystal's own cell, whose atoms were relaxed likewise, but on a k-mesh and with its symmetry kept. That widened the gap by 0.01 eV. DD-RSH-CAM's share of exact exchange falls from 100% at short range to 8% at long range, which is the inverse of the crystal's electronic permittivity, and is half way between at 0.4 Å. Where a band edge is made of d levels whose shell isn't full, DD-RSH-CAM's gap can be far too wide: by 1 to 3 eV in the monoxides from MnO to NiO (Liu et al., 2020, J. Phys.: Condens. Matter 32, 015502). In our tests it is 0.7 eV too wide in TiO₂, whose shell is empty, and in LiCoO₂, whose cobalt has no moment, it is 6.5 eV where HSE06 gives 4.2.", "At each structure's end our DFT code searched for a lower electronic state, with the net spin free. The atoms were held in that search, so it can miss a state that is lower only once they have moved. For the states that count it found none more than 0.03 eV lower.", "With r²SCAN+rVV10, VASP also relaxed the states that are stable or nearly so in a larger supercell, of 114 atoms whose images lie 14.4 Å apart, and corrected them likewise. That changed their energies by −0.30 eV at +1, −0.39 eV at 0, −0.47 eV at −1, −0.43 eV at −2 and −0.41 eV at −3. In that cell they and the perfect crystal were last relaxed with four k-points in place of one, which by itself changed their energies by up to 0.05 eV. DD-RSH-CAM wasn't run in that cell, and its energies at those charges are given the same changes. Any other charge takes the change of the nearest one that was repeated.", "As the Fermi level rises through the gap, the defect's charge goes from +1 to 0, then −1, then −2, then −3. (+1/0) lies 0.10 eV above the valence-band top and 1.41 eV below the conduction-band bottom. (0/−1) lies 0.51 eV above the valence-band top and 1.00 eV below the conduction-band bottom. (−1/−2) lies 1.10 eV above the valence-band top and 0.40 eV below the conduction-band bottom. (−2/−3) lies 1.47 eV above the valence-band top and 0.04 eV below the conduction-band bottom.", "Counting from the valence-band top, the study from r²SCAN+rVV10's energies, in HSE06's gap of 1.5 eV, has (+1/0) at 0.10 eV; (0/−1) at 0.51 eV; (−1/−2) at 1.13 eV; (−2/−3) at 1.49 eV. That puts (+1/0) 1.40 eV, (0/−1) 0.99 eV, (−1/−2) 0.38 eV and (−2/−3) 0.02 eV below HSE06's conduction-band bottom.", "At a charge of +1, with two unpaired electrons and 62% of the atoms' spin on five W, it has 6 Se at 2.71 to 2.75 Å, where W had 6 Se at 2.52 Å. At a charge of 0, with one unpaired electron and 76% of the atoms' spin on four W, it has 6 Se at 2.70 to 2.82 Å and 2 W at 3.18 Å, where W had 6 Se at 2.52 Å and 2 W at 3.30 Å. At a charge of −1, it has 6 Se at 2.72 to 2.82 Å and 2 W at 3.16 Å, where W had 6 Se at 2.52 Å and 2 W at 3.30 Å, and lies 0.3 Å off the site. At a charge of −2, with one unpaired electron and 68% of the atoms' spin on two W and two Se, it has 6 Se at 2.75 to 2.82 Å and 2 W at 3.24 Å, where W had 6 Se at 2.52 Å and 2 W at 3.30 Å. At a charge of −3, it has 6 Se at 2.78 Å and 3 W at 3.36 to 3.38 Å, where W had 6 Se at 2.52 Å and 3 W at 3.30 Å.", "The defect's own relaxation in DD-RSH-CAM gained 0.01 eV at +1, 0.01 eV at 0, 0.01 eV at −1, 0.01 eV at −2 and 0.01 eV at −3.", "At a charge of 0 the defect can capture an electron from the conduction-band bottom, which frees 1.00 eV. The atoms then move, by 0.9 amu^½ Å in mass-weighted distance, and give 0.03 eV to phonons, so the emission peaks at 0.98 eV. They relax too little within the cell for the phonons' energy to be told from noise, but by a classical estimate the band is 0.08 eV wide at half its height at 300 K. As it came, that energy is 23 meV, for a Huang–Rhys factor of 1.1, which is only for information. The two states' parabolas cross 9.5 eV up, which is the classical barrier to capture without light. Any error in DD-RSH-CAM's gap passes into these energies. With so little relaxation the barrier can't be told from noise either. This hybrid's light, as it's calculated here, wasn't checked against measurement.", "Each layer's mean position in its plane was held, since in a supercell one defect can make whole layers slide, as it couldn't in a large crystal. Spin–orbit coupling is left out, and could move a level in the 6p shell of Bi by half an eV or more, though hardly one in its 6s shell. That near the conduction-band bottom, and at so high a charge, (−2/−3) may not lie in the gap at all, given the error of the correction for the cell's size. No sure result came of the search for a distortion that traps a hole at a charge of −1, so a lower state at a charge of 0 may have been missed.", "The level (+1/0) lies so near the valence-band top that the charge +1 may not be stable."]}, "run_times": ["HSE06 single point, with a search for lower states, in our DFT code, 2 runs (54 atoms): 300 to 301 s each on 8 vCPUs (AMD EPYC, Intel Xeon).", "HSE06 relaxation, with a search for lower states, in our DFT code, 9 runs (54 atoms): 198 to 2,341 s each on 8 vCPUs (AMD EPYC, Intel Xeon).", "HSE06 band edges of the host in our DFT code (6 atoms): 7 s on 16 vCPUs (AMD EPYC).", "HSE06 relaxation of the host's own cell in our DFT code (6 atoms): 26 s on 8 vCPUs (Intel Xeon).", "HSE06 band edges of the host in our DFT code (6 atoms): 41 s on 8 vCPUs (Intel Xeon).", "DD-RSH-CAM single point, with a search for lower states, in our DFT code, 2 runs (54 atoms): 359 to 548 s each on 8 vCPUs (AMD EPYC, Intel Xeon).", "DD-RSH-CAM relaxation, with a search for lower states, in our DFT code, 9 runs (54 atoms): 205 to 4,236 s each on 8 vCPUs (AMD EPYC, Intel Xeon).", "DD-RSH-CAM band edges of the host in our DFT code (6 atoms): 7 s on 16 vCPUs (AMD EPYC).", "DD-RSH-CAM relaxation of the host's own cell in our DFT code (6 atoms): 17 s on 8 vCPUs (Intel Xeon).", "DD-RSH-CAM band edges of the host in our DFT code (6 atoms): 17 s on 8 vCPUs (AMD EPYC).", "HSE06 single point of a reference in our DFT code, 2 runs (1 to 2 atoms): 14 to 69 s each on 8 vCPUs (AMD EPYC, Intel Xeon).", "r²SCAN+rVV10 single point, with a search for lower states, in our DFT code, 6 runs (54 atoms): 120 to 665 s each on 8 vCPUs (AMD EPYC, Intel Xeon).", "r²SCAN+rVV10 single point of a reference in our DFT code, 2 runs (1 to 2 atoms): 3 to 14 s each on 8 vCPUs (AMD EPYC, Intel Xeon).", "G₀W₀ of the host in our DFT code (6 atoms): 12 s on 16 vCPUs (AMD EPYC).", "G₀W₀ of a doped supercell in our DFT code, 2 runs (54 atoms): 134 to 204 s each on 16 vCPUs (AMD EPYC, AMD EPYC 9755)."]}